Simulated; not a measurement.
{"formula": "Y3ScO6", "space_group": "R-3", "property": "core-level shift in X-ray photoemission", "of": {"line": "Sc 2p", "reference": "scandium, in space group 194"}, "method": {"name": "r²SCAN without spin–orbit coupling, with a core electron taken out of one atom in a supercell of 40 atoms, and the valence electrons relaxed (ΔSCF). Our own script subtracts the reference crystal's result", "program": "VASP 6.6.1, with our DFT code and pydefect 0.10.1 for a charged supercell's images", "known_error": "In our tests on 16 lines of oxides with a gap, 11 shifts were 0.4 to 1.5 eV above the measured ones, by 1.1 on average, and the others, which were Ti's and those of the narrow-gap Bi₂O₂Se, were up to 0.8 below them."}, "notes": ["The hole leaves the supercell charged. The screening part includes a correction of +0.65 eV for its periodic images, with the electrons' permittivity of 3.8 to 3.9 that our DFT code gives in r²SCAN.", "Counted from the valence band's top, as the known error's measurements of such crystals are too, a shift tells as much of that top as of the atom's charge. Counted from the Fermi level, as most spectra are, the line would lie higher by up to that top's real distance from the conduction band. The top is r²SCAN's, whose error differs between kinds of state, so a small shift between two crystals with unlike tops may be the functional's.", "The sites of Sc are numbered as the structure lists them, and a value without a site is the mean over its atoms.", "A positive shift is a higher binding energy than the reference's. The initial-state part is from the level's depth in the ground state, and the screening part is positive where the hole is screened less well than in the reference. Satellites, vibrations and surfaces are left out.", "The level's depth is from the crystal's own cell, and the screening part from two runs of the supercell with the same settings, with the hole and without. There the hole's atom is a species of its own, and the others may have softer PAW files.", "The reference was calculated at its measured structure.", "The remaining notes are on the crystal's structure and ground state.", "The gap in r²SCAN is typically 20 to 30% too narrow, by our tests."], "structure": {"cell": {"a": 9.444, "c": 10.956}, "sites": [["Y", "18f", 0.0412, 0.267, 0.2058], ["Sc", "3a", 0, 0, 0], ["Sc", "3b", 0, 0, 0.5], ["O", "18f", 0.0278, 0.1856, 0.8797], ["O", "18f", 0.0274, 0.2092, 0.4033]], "relaxed_in": "r²SCAN", "starting_structure": "a calculated one from the Materials Cloud three-dimensional crystals database, as copied in the data set Massive Atomic Diversity"}, "values": {"binding_energy_from_the_valence_band_top_eV": 398.2, "binding_energy_shift_eV": -0.1, "initial_state_part_eV": -2.88, "screening_part_eV": 2.79, "binding_energy_from_the_valence_band_top_by_site_eV": {"Sc1": 397.98, "Sc2": 398.43}, "binding_energy_shift_by_site_eV": {"Sc1": -0.32, "Sc2": 0.13}, "initial_state_part_by_site_eV": {"Sc1": -3.14, "Sc2": -2.63}, "screening_part_by_site_eV": {"Sc1": 2.82, "Sc2": 2.75}, "counted_from": "the valence band's top", "reference_counted_from": "the Fermi level"}, "ground_state": {"method": "r²SCAN", "program": "our DFT code", "energy_above_hull_meV_per_atom": 0, "magnetic_order": "none"}, "run_times": {"this_property": ["Our DFT code, r²SCAN DFPT permittivity and Born charges with their ground state (20 atoms, 54 k-points, 54-point k-mesh for the density and further k-points of its own for the field's response): 11 s on 16 vCPUs (AMD EPYC).", "pydefect, image-charge correction: 1 s on 4 vCPUs (Intel Xeon).", "Its runs, timed or not, include those on its reference."]}}